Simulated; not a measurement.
{"formula": "Sr6Co5O15", "space_group": "C2", "property": "effective masses", "method": {"name": "r²SCAN+U without spin–orbit coupling or phonons, as the bare bands' conductivity masses, averaged over each edge's carriers at 300 K", "program": "The DFT code and BoltzTraP2 26.3.1"}, "notes": ["A carrier's mass is the harmonic mean over directions.", "The distance to the next band is the least at one k-point, among the states within 0.1 eV of the edge.", "A density-of-states mass is that of one band with both spins which would hold as many carriers.", "The moments are held in their order, which a real crystal may have lost at 300 K. Another order, even of nearly the same energy, can halve or double a heavy mass.", "Values are capped at 50 mₑ. A heavier mass is only rough, and the interpolation's noise can make it far too light.", "These masses can depend strongly on the U, and with the same U two codes differed by a quarter in one of our tests. Real carriers in such a crystal may hop as small polarons, which are left out.", "Coordinates of k are in the reciprocal axes of the conventional cell.", "The remaining notes are on the crystal's structure and ground state.", "In our tests on oxides, the gap in r²SCAN with a U missed measured ones by 0.5 eV on average, and was about as often too wide as too narrow.", "r²SCAN+U can choose the wrong magnetic order, or give one to a crystal that really has none.", "With a U, an order of the d orbitals can distort a crystal far more than it really does."], "caution": "Some of these results are doubtful; see the notes after them.", "values": {"electron_mass_mₑ": 35, "electron_masses_by_direction_mₑ": {"at 2° from a": 16, "along b": "over 50", "at 2° from the normal to the ab plane": "over 50"}, "electron_density_of_states_mass_mₑ": 9.3, "effective_density_of_conduction_states_at_300_K_per_cm3": 7.1e+20, "conduction_bottom_at": "zone-boundary point k = (1, 0, 0)", "distance_to_the_next_conduction_band_of_its_spin_eV": 0.02, "distance_to_the_conduction_bottom_of_the_other_spin_eV": 0.38, "hole_mass_mₑ": 28, "hole_masses_by_direction_mₑ": {"at 2° from a": 20, "along b": 27, "at 2° from the normal to the ab plane": 48}, "hole_density_of_states_mass_mₑ": 15, "effective_density_of_valence_states_at_300_K_per_cm3": 1.4e+21, "valence_top_at": "near k = (0.21, 0, 0.28)", "distance_to_the_next_valence_band_of_its_spin_eV": 0.0, "distance_to_the_valence_top_of_the_other_spin_eV": 0.01}, "structure": {"cell": {"a": 9.965, "b": 9.522, "c": 6.892, "beta": 93.07}, "sites": [["Sr", "2a", 0, 0, 0], ["Sr", "2b", 0, 0.8281, 0.5], ["Sr", "4c", 0.1531, 0.2977, 0.8124], ["Sr", "4c", 0.1815, 0.4616, 0.3574], ["Co", "2a", 0, 0.6371, 0], ["Co", "4c", 0.0984, 0.1423, 0.4009], ["Co", "4c", 0.2036, 0.6413, 0.7998], ["O", "2b", 0, 0.2971, 0.5], ["O", "4c", 0.0409, 0.5371, 0.78], ["O", "4c", 0.077, 0.0639, 0.6544], ["O", "4c", 0.0818, 0.7832, 0.8514], ["O", "4c", 0.1232, 0.23, 0.1557], ["O", "4c", 0.1891, 0.6048, 0.059], ["O", "4c", 0.1931, 0.99, 0.2866], ["O", "4c", 0.2218, 0.7084, 0.5403]], "relaxed_in": "r²SCAN+U (U = 2.3 eV on Co)", "starting_structure": "a calculated one from the Materials Project"}, "ground_state": {"method": "r²SCAN+U", "program": "dft", "energy_above_hull_meV_per_atom": 0, "magnetic_order": "ferrimagnetic", "kind_of_order_is_decided_in_this_method": false}, "notes_on_the_results": {"notes": ["Electrons, whose edge lies at the zone-boundary point k = (1, 0, 0): 16.1 mₑ at 2° from a, 54 along b and 160 at 2° from the normal to the ab plane, with a harmonic mean of 34.6. Their density-of-states mass, that of one band with both spins which would hold as many carriers as all their valleys do, is 9.26 mₑ. At the edge's own wavevector, the next band of its spin lies 0.18 eV higher. Among the states within 0.1 eV of the edge, that vertical distance falls to about 0.02 eV. The other spin's edge lies about 0.38 eV higher.", "The gap of these bands, 1.21 eV, is well under HSE06's, 2.40, but HSE06 can overstate the gaps of such compounds, so either may be the nearer.", "The remaining notes are on the crystal's structure and ground state.", "The crystal's relaxation began in space group R32 with 26 atoms in the primitive cell, and didn't keep that symmetry.", "One compound that might be among its lowest competing phases, Sr₅Co₄O₁₂ (from the Materials Project, space group P-3c1, with 126 atoms in its primitive cell), went uncalculated, so the energy above the hull may be too low.", "The magnetic order is undecided, since the lowest states are too close to rank with confidence."], "on_the_method": {"known_error": "We have no test on magnets or on bands as narrow as its electrons' and holes', whose masses depend strongly on the functional and the U, and whose real carriers often hop as small polarons."}}, "run_times": {"this_property": ["r²SCAN+U single point with band energies, 5 runs (26 atoms, 128 k-points, spin-polarised): from 2.2 min (bands at 1 k-point) to 5.8 min (bands at 320 k-points) on 16 vCPUs (AMD EPYC), summing to 20 min.", "BoltzTraP2, band interpolation and Boltzmann transport (26 atoms, 13 bands, 158 irreducible k-points): 4 s on 4 vCPUs (Intel Xeon).", "Together these used 5.4 vCPU-hours."]}}